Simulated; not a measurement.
{"formula": "La3RhAl3Ge2", "space_group": "P-62m", "property": "plasma frequency and Fermi velocity", "method": {"name": "r²SCAN", "program": "The DFT code and BoltzTraP2 26.3.1", "known_error": "In our tests on 28 metals, its plasma frequencies missed the measured ones by 13% in the median and were mostly too high, most of all in the magnets Fe and FeSn, at 1.7 and 2.6 times the measured."}, "notes": ["BoltzTraP2 interpolated the bands from 96 irreducible k-points. The sums over the Fermi surface are at 300 K, without spin–orbit coupling. The plasma frequency is Drude's, unscreened. All electrons are taken to have one mean free path λ, which isn't calculated. Correlations that make electrons heavier are left out."], "values": {"plasma_frequency_eV": 2.46, "rms_fermi_velocity_1e5_m_per_s": 4.16, "resistivity_times_mean_free_path_1e-16_ohm_m2": 34.8, "lowest_plasma_frequency_eV": 2.22, "highest_plasma_frequency_eV": 2.88, "resistivity_times_mean_free_path_along_best_axis_1e-16_ohm_m2": 23.1, "resistivity_times_mean_free_path_along_worst_axis_1e-16_ohm_m2": 46.4}, "structure": {"cell": {"a": 7.295, "c": 4.405}, "sites": [["La", "3f", 0.4098, 0, 0], ["Rh", "1a", 0, 0, 0], ["Al", "3g", 0.7815, 0, 0.5], ["Ge", "2d", "1/3", "2/3", 0.5]], "relaxed_in": "r²SCAN", "starting_structure": "a calculated one from the Alexandria database"}, "ground_state": {"method": "r²SCAN", "program": "dft", "energy_above_hull_meV_per_atom": 55, "magnetic_order": "none"}, "notes_on_the_results": {"notes": ["The plasma frequency is 2.22 eV in the ab plane and 2.88 along c, with a root mean square of 2.46. On their own k-mesh, these sums have 0.30 states per eV and atom at the Fermi level.", "The resistivity times λ is 46.4 × 10⁻¹⁶ Ω m² in the ab plane and 23.1 along c, with a harmonic mean of 34.8."]}, "run_times": {"this_property": ["r²SCAN single point with band energies, 2 runs (9 atoms, 324 k-points): 23 s (bands at 48 k-points) and 34 s (bands at 96 k-points) on 4 vCPUs (AMD EPYC).", "r²SCAN single point with band energies (9 atoms, 324 k-points, bands at 320 k-points): 19 s on 16 vCPUs (AMD EPYC).", "BoltzTraP2, band interpolation and Boltzmann transport, 2 runs (9 atoms): 4 s (5 bands, 48 irreducible k-points) and 4 s (6 bands, 96 irreducible k-points) on 4 vCPUs (AMD EPYC).", "Together these used 9.4 vCPU-minutes."]}}